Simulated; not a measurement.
{"formula": "AcAlIO6", "space_group": "P312", "property": "Bader charges", "method": {"name": "r²SCAN, with Bader's analysis of the density", "program": "our DFT code", "known_error": "In our tests on over 100 crystals, our DFT code's and VASP's mean charges of an element differed by 0.01 e in the median, and by about 0.3 e at most, in perchlorates, where our DFT code's match a calculation with all the electrons."}, "notes": ["A Bader charge is not an oxidation state: in a salt it's usually smaller, and in an alloy it also counts how the atoms share the space.", "Our own script averages the atoms' charges, and gives any maximum of the density on a bond between two like atoms of a non-metal or metalloid to those atoms.", "Electrons between the atoms, as in an electride, count as an atom's unless the density has a maximum there.", "The values leave out spin–orbit coupling.", "The remaining notes are on the crystal's structure and ground state.", "Without a U, r²SCAN can turn an insulating oxide or halide with moments into a metal.", "r²SCAN can give a metal moments that are too large, or that the real one lacks, and can choose the wrong order."], "caution": "The crystal's structure or ground state is in some doubt; see the notes after the results.", "values": {"mean_charges_e": {"Al": 2.59, "Ac": 2.42, "I": 2.98, "O": -1.33}, "mean_basin_volumes_Å3": {"Al": 3.2, "Ac": 22.7, "I": 11.0, "O": 14.9}}, "structure": {"cell": {"a": 5.182, "c": 5.42}, "sites": [["Al", "1a", 0, 0, 0], ["Ac", "1d", "1/3", "2/3", 0.5], ["I", "1e", "2/3", "1/3", 0], ["O", "6l", 0.3218, 0.0414, 0.7969]], "relaxed_in": "r²SCAN", "starting_structure": "a calculated one from the Alexandria database"}, "ground_state": {"method": "r²SCAN", "program": "our DFT code", "energy_above_hull_meV_per_atom": 76, "magnetic_order": "ferromagnetic", "kind_of_order_is_decided_in_this_method": false}, "notes_on_the_results": {"notes": ["The remaining notes are on the crystal's structure and ground state.", "The magnetic order is undecided, since a rougher run with opposed spins, which are slight within the atomic spheres, ended near or below parallel spins and wasn't followed up."]}, "run_times": {"this_property": ["Our DFT code, r²SCAN single point with Bader charges (9 atoms, 900 k-points, spin-polarised): 62 s on 16 vCPUs (Intel Xeon)."]}}